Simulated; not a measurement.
{"material": "amorphous Si₃₂Ge₂₅Se₄₃", "nominal_atomic_percent": {"Ge": 25.0, "Se": 43.0, "Si": 32.0}, "how_its_cells_were_made": "A learned potential (a NEP) cooled 6 melts of about 100 atoms (starting temperature 1200 K) at 0.7 K/ps, under 0.3 GPa, and another, PET-MAD, annealed them. VASP, in r²SCAN+rVV10 without spin, then relaxed each glass's atoms and volume at 0 K. The melts were cooled under a load, which was chosen to bring six trial glasses near their measured densities. So fast a quench leaves more disorder than a real glass has, and the composition may really crystallise or unmix.", "cell": "Number 4 of 6. One cell's values scatter about the glass's.", "atoms_in_the_cell": {"Ge": 25, "Se": 43, "Si": 32}, "structure": {"method": "A learned potential's quench, last relaxed in r²SCAN+rVV10 by our DFT code.", "cubic_cell_side_angstrom": 13.772, "positions_angstrom": {"Ge": [[9.24, 5.01, 6.62], [8.01, 1.56, 4.41], [4.81, 5.8, 11.74], [6.65, 7.48, 11.63], [9.85, 2.4, 10.81], [9.99, 10.01, 12.0], [8.77, 6.77, 10.47], [3.22, 9.48, 12.91], [8.18, 11.74, 11.09], [7.26, 1.57, 1.93], [0.39, 12.21, 11.33], [4.31, 0.37, 6.52], [10.23, 12.98, 1.12], [1.83, 5.49, 3.15], [3.5, 2.52, 7.44], [6.78, 10.45, 0.41], [5.94, 12.39, 7.11], [10.14, 7.58, 12.42], [4.75, 5.06, 0.28], [2.42, 12.65, 6.02], [9.23, 10.83, 0.48], [12.46, 10.41, 11.78], [8.39, 4.46, 13.53], [2.88, 7.31, 11.87], [3.29, 8.7, 1.42]], "Se": [[2.6, 11.73, 8.31], [5.41, 1.17, 4.42], [13.56, 8.49, 10.91], [11.75, 5.54, 9.66], [10.29, 3.04, 0.32], [9.08, 7.45, 5.35], [13.1, 5.04, 2.88], [9.51, 9.33, 2.37], [9.95, 12.47, 9.58], [9.01, 2.14, 8.39], [8.7, 9.67, 7.94], [13.11, 10.49, 0.36], [3.52, 0.62, 1.44], [7.43, 3.96, 5.04], [1.79, 8.91, 5.75], [12.8, 0.16, 12.34], [12.89, 13.08, 7.98], [9.43, 5.84, 2.57], [0.15, 1.91, 1.46], [6.35, 13.22, 9.35], [6.85, 10.53, 4.17], [13.53, 2.57, 8.56], [1.13, 7.62, 1.53], [11.94, 1.87, 4.63], [1.71, 2.95, 4.79], [2.62, 7.67, 9.54], [6.09, 9.58, 10.47], [2.5, 4.23, 0.34], [8.13, 4.35, 11.16], [13.21, 5.22, 12.96], [12.82, 9.71, 3.63], [5.31, 3.08, 9.01], [10.48, 12.72, 3.68], [13.15, 5.65, 6.59], [12.16, 9.26, 7.32], [5.73, 6.66, 3.64], [5.39, 8.31, 6.81], [2.4, 2.47, 11.24], [4.18, 12.63, 11.97], [3.13, 5.65, 6.84], [8.16, 12.88, 6.35], [8.12, 0.83, 12.04], [7.26, 5.8, 7.92]], "Si": [[1.85, 1.71, 9.13], [10.19, 9.37, 6.2], [6.86, 8.01, 0.25], [5.23, 10.61, 12.33], [10.67, 10.37, 3.98], [5.5, 13.77, 2.38], [3.76, 4.12, 10.27], [8.88, 6.7, 0.47], [7.3, 5.09, 3.02], [1.33, 5.22, 5.51], [13.61, 10.11, 5.74], [13.75, 4.84, 8.66], [0.16, 13.5, 2.11], [8.44, 13.74, 8.46], [8.97, 1.17, 0.35], [1.43, 6.16, 13.45], [5.1, 7.1, 1.5], [3.14, 10.62, 4.99], [0.03, 12.47, 5.99], [3.37, 10.76, 2.65], [2.22, 12.47, 1.42], [1.1, 13.21, 9.22], [5.65, 11.37, 2.39], [5.32, 10.38, 5.87], [12.5, 12.69, 0.48], [12.23, 6.77, 11.56], [2.22, 11.69, 12.89], [6.57, 3.75, 1.2], [7.59, 7.86, 7.08], [13.62, 2.96, 3.47], [2.28, 5.49, 8.97], [12.72, 13.54, 4.16]]}}, "density": {"method": "The volume that VASP's r²SCAN+rVV10 gave after the learned potential's quench.", "known_error": "It was about 4% under the measured density in 32 chalcogenide glasses and films.", "g_per_cm3": 3.88}, "thermal_conductivity": {"method": "Calculated by the harmonic theory of Allen and Feldman, in r²SCAN+rVV10 without spin, by our plane-wave PAW DFT code. That relaxed the cell's atoms again at its volume, to 0.003 eV/Å, and found its force constants by perturbation theory, at 300 eV and Γ. They were interpolated to 4×4×4 wavevectors, with the long-ranged forces of the Born charges. A mode's diffusivity sums its couplings to the others by the heat flux, and we gave that sum's delta function a Gaussian's standard deviation of 0.55 meV, which is four spacings of the lower half of the modes. The modes have Bose–Einstein statistics, and the structure is frozen at every temperature. Anharmonicity, the long free paths of sound waves, any electrons' heat and a film's interfaces are left out.", "known_error": "It usually reads low, and it failed its check on changes. For about 35 chalcogenide glasses and films at room temperature, it gave a median of about 0.75 of the measured value, and 0.6 to 1.15 for eight in ten. Most bulk selenides read about 0.7, as did Ge₂Sb₂Te₅, the best-measured film, while one laboratory's films and two Te-rich glasses mostly read high. It followed the changes among bulk Ge–Ga–Se glasses, but among like tellurides it did worse than assuming none. Other temperatures are unchecked, and many such glasses soften or crystallise below 600 K.", "at_300_k_w_per_m_k": 0.21, "along_x_y_and_z_at_300_k_w_per_m_k": [0.189, 0.224, 0.217], "by_temperature_w_per_m_k": {"100 K": 0.177, "150 K": 0.194, "200 K": 0.203, "250 K": 0.207, "300 K": 0.21, "400 K": 0.213, "500 K": 0.215, "600 K": 0.216}}, "dielectric_response": {"method": "Perturbation theory in r²SCAN+rVV10 by our DFT code, on one shifted k-point, with the ions' part from the harmonic modes at Γ. One soft mode can dominate that part in a cell.", "known_error": "These weren't checked against measurements, and defect levels in a quenched cell's gap can inflate them. In 99 chalcogenide cells the electronic constant was a median 6% above that of a method in VASP, and the static one 9%. In this cell, the program warned that the k-points may be too few for this response.", "electronic_dielectric_constant": 9.08, "static_dielectric_constant": 12.6, "mean_born_charges_e": {"Ge": 0.99, "Se": -1.57, "Si": 1.35}}, "run_times": ["r²SCAN+rVV10 relaxation, perturbation theory with a field and Allen–Feldman sums in our DFT code (100 atoms): 788 s on 16 vCPUs (AMD EPYC)."]}